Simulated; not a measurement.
{"material": "A free film of α (corundum, R-3c) Al2O3 with (10-10) faces, 12 layers of cations thick, at its crystal's own lattice, with 2 × (O added as a peroxide) on each face of the cell", "series": ["A free film of α (corundum, R-3c) Al2O3 with (10-10) faces, 12 layers of cations thick, at its crystal's own lattice, with both faces ended alike. What changes is the ending."], "method": "Plane-wave PAW DFT in VASP 6.6.1, with static nuclei and a 600 eV cutoff, on a neutral periodic film of Al48O76 with 14 Å of vacuum and a dipole correction. It was cut from the crystal's r²SCAN+rVV10 structure (indexed on a cell of 4.750, 4.750 and 12.963 Å at 90.0°, 90.0° and 120.0°), with a face of 4.750 × 12.963 Å at 90.0°. Energies are on a 2×1 k-mesh that is shifted off Γ. There is no vibrational energy, substrate or electrode. The learned potential PET-MAD, with an electrostatic term of ours, relaxed 975 arrangements of a face on 3 cuts of the crystal, with the inside held, and then 80 whole films. With its steps, r²SCAN+rVV10 relaxed 3 structures, and this is the lowest that keeps the phase. The others ended +0.10 and +0.27 eV from it. No larger cell was searched, and no other phase unless the film fell into it. Every atom was free, with no symmetry. The other functionals' values are single points on that structure and on its crystal's. By our own marks, a film keeps its phase if at most a twentieth of its middle layers' bonds break, as few are new, and as vectors they lie within 0.35 Å of the crystal's on average. A bond that moves by over 1.2 Å counts as broken.", "known_errors": ["We have no measured energy for this sort of ending.", "The crystals' ionisation energies in HSE06, one-shot or self-consistent, against 9 from photoemission on oxides and GaN: 7% off on average (our mark is 10%), and 3 are too large in size; the changes between them are 71% off (mark 50%), and 24 of 27 go the right way. This missed our marks.", "A search with twice the effort, from another seed, found a lower form, by over 0.02 J/m², in 3 of 34 films with an ending or moved ions that keep their phase. The largest gain was 0.09 J/m², or 8% of their mean surface energy.", "The records give the forms so found, but a film with no such start may have missed as much.", "In PBEsol, Quantum ESPRESSO's energies for each area differ from VASP's by 1.1% on average, in 82 of our bare films.", "On average over the 27 of our bare Al2O3 films that had both, one-shot HSE06 differs from self-consistent HSE06 by 0.2% in the energy for each area, +0.06 eV (+0.8%) in the ionisation energy and -0.01 eV (-0.2%) in the gap."], "thickness_at_the_crystal's_density_nm": 1.65, "r²SCAN+rVV10_phase": "Of the 144 bonds that its middle has as cut, it has broken 0, and it has made 0 new. As vectors they lie 0.01 Å from the crystal's. The coordination there is 5.8. So it keeps its phase.", "energies": {"about": "The film's energy over that of its crystal and the gases, for the area of its two faces, so it's their mean. The cell takes up 2 O2, as free molecules at 0 K.", "surface_energy_J_per_m2": {"r²SCAN+rVV10": 2.452, "r²SCAN": 2.242, "PBEsol": 2.114, "LDA": 2.255, "spread_as_percent_of_the_main_value": 14}, "the_compound's_usual_phase": "α (corundum, R-3c)", "the_film's_energy_over_that_phase's_crystal_and_the_gases_meV_per_cation": {"r²SCAN+rVV10": 392.6, "r²SCAN": 358.9, "PBEsol": 338.5, "LDA": 361.1}, "coverage": "3.25 × (O added as a peroxide) per nm²", "energy_of_the_change_from_the_bare_film_eV": {"for": "each (O added as a peroxide)", "r²SCAN+rVV10": -0.399, "r²SCAN": -0.305, "PBEsol": -0.348, "LDA": -0.657, "methods_agree_on_the_sign": "yes"}}, "r²SCAN+rVV10_stress": {"about": "The film's stress beyond its crystal's, as the mean of its two faces. It's positive where a face would shrink, and x is along the cell's first axis.", "surface_stress_N_per_m": {"xx": 1.36, "yy": 2.13, "xy": 0.0}}, "levels_eV": {"the_top's_vacuum_over_the_bottom's": {"r²SCAN+rVV10": 0.0, "r²SCAN": 0.0, "PBEsol": 0.0, "LDA": 0.0}, "a_triplet's_energy_over_this_state_in_r²SCAN+rVV10": "about 3.3. "}, "r²SCAN+rVV10_structure": {"about": "Coordinations are Hoppe's effective ones, with their weighted bond lengths. An anion's charge is Bader's, with its hydrogens'. A face's anions are those down to 1.2 Å under its outer layer of cations.", "space_group_within_0.05_A": "P2_1/c", "its_cut_leaves_two_like_faces": true, "the_crystal": {"coordination": 5.8, "bond_A": 1.899, "bader_charge_e": 2.52, "anions": ["6 O on 4 cations at 1.91 Å, -1.68 e"]}, "layers_of_cations_from_the_top": {"coordination": [4.1, 5.3, 5.7, 5.8, 5.8, 5.8, 5.8, 5.8, 5.8, 5.7, 5.3, 4.1], "bond_A": [1.804, 1.882, 1.893, 1.899, 1.899, 1.898, 1.898, 1.899, 1.899, 1.893, 1.882, 1.804], "bader_charge_e": [2.5, 2.51, 2.52, 2.52, 2.52, 2.52, 2.52, 2.52, 2.52, 2.52, 2.51, 2.5]}, "spacings_between_them_A": [1.452, 1.4, 1.344, 1.388, 1.36, 1.378, 1.36, 1.388, 1.344, 1.4, 1.452], "their_changes_from_the_crystal's_percent": [5.9, 2.1, -2.0, 1.2, -0.8, 0.5, -0.8, 1.2, -2.0, 2.1, 5.9], "each_face's_anions_and_any_foreign_ones_inside": {"top": ["2 O on 2 cations at 1.74 Å, -1.63 e", "2 O on 3 cations at 1.84 Å, -1.65 e", "4 O of a peroxide on 2 cations at 1.92 Å, -0.86 e"], "bottom": ["2 O on 2 cations at 1.74 Å, -1.63 e", "2 O on 3 cations at 1.84 Å, -1.65 e", "4 O of a peroxide on 2 cations at 1.92 Å, -0.86 e"]}, "cell_A": [[4.75, 0.0, 0.0], [0.0, 12.963, 0.0], [0.0, 0.0, 30.9]], "fractional_positions": {"O": "0.1014 0.1953 0.7737; 0.9015 0.6953 0.7737; 0.8842 0.4423 0.7677; 0.1191 0.9423 0.7677; 0.3280 0.2516 0.7486; 0.6749 0.7516 0.7486; 0.6518 0.0744 0.7389; 0.3511 0.5744 0.7389; 0.8204 0.2637 0.7038; 0.1824 0.7637 0.7038; 0.8045 0.5768 0.6998; 0.1983 0.0768 0.6998; 0.1748 0.4095 0.6955; 0.8281 0.9095 0.6955; 0.6628 0.0836 0.6580; 0.3401 0.5836 0.6580; 0.6951 0.4187 0.6549; 0.3077 0.9187 0.6549; 0.3460 0.2459 0.6528; 0.6569 0.7459 0.6527; 0.1536 0.4156 0.6143; 0.8493 0.9156 0.6143; 0.8068 0.2500 0.6110; 0.1962 0.7500 0.6110; 0.1557 0.0830 0.6068; 0.8473 0.5829 0.6068; 0.3476 0.2499 0.5704; 0.6555 0.7499 0.5704; 0.3078 0.5832 0.5666; 0.6951 0.0832 0.5666; 0.6539 0.4162 0.5630; 0.3491 0.9162 0.5630; 0.1546 0.0830 0.5257; 0.8483 0.5829 0.5256; 0.1951 0.4163 0.5220; 0.8079 0.9163 0.5220; 0.8482 0.2497 0.5186; 0.1549 0.7497 0.5186; 0.6548 0.4163 0.4814; 0.3482 0.9163 0.4814; 0.3078 0.2497 0.4780; 0.6952 0.7497 0.4780; 0.6547 0.0831 0.4743; 0.3483 0.5831 0.4743; 0.8491 0.2498 0.4370; 0.1539 0.7498 0.4370; 0.1952 0.0828 0.4334; 0.8078 0.5828 0.4334; 0.1554 0.4161 0.4296; 0.8476 0.9161 0.4296; 0.6557 0.0830 0.3932; 0.3471 0.5830 0.3932; 0.6961 0.4160 0.3890; 0.3068 0.9160 0.3890; 0.3494 0.2503 0.3857; 0.6535 0.7503 0.3857; 0.1569 0.4200 0.3473; 0.8460 0.9200 0.3472; 0.8078 0.2472 0.3451; 0.1950 0.7472 0.3451; 0.1628 0.0823 0.3420; 0.8399 0.5823 0.3420; 0.3280 0.2564 0.3045; 0.6747 0.7564 0.3045; 0.3043 0.5890 0.3002; 0.6983 0.0891 0.3002; 0.3204 0.9023 0.2962; 0.6823 0.4022 0.2962; 0.1516 0.0915 0.2611; 0.8508 0.5915 0.2611; 0.1748 0.4143 0.2514; 0.8278 0.9143 0.2514; 0.3831 0.7236 0.2324; 0.6186 0.2236 0.2323; 0.6011 0.9706 0.2263; 0.4013 0.4706 0.2263", "Al": "0.9887 0.5655 0.7512; 0.0142 0.0655 0.7512; 0.0186 0.3338 0.7429; 0.9843 0.8338 0.7428; 0.4870 0.6818 0.7029; 0.5158 0.1818 0.7029; 0.5115 0.9864 0.6972; 0.4913 0.4864 0.6972; 0.0011 0.3129 0.6556; 0.0018 0.8129 0.6556; 0.9981 0.5170 0.6538; 0.0048 0.0170 0.6538; 0.5010 0.1486 0.6113; 0.5020 0.6486 0.6113; 0.5008 0.3509 0.6112; 0.5022 0.8509 0.6112; 0.0008 0.1849 0.5665; 0.0023 0.6848 0.5665; 0.0011 0.4809 0.5661; 0.0018 0.9809 0.5661; 0.5016 0.3146 0.5223; 0.5015 0.8146 0.5223; 0.5016 0.0184 0.5223; 0.5014 0.5184 0.5223; 0.0017 0.1477 0.4777; 0.0014 0.6477 0.4777; 0.0014 0.3514 0.4777; 0.0016 0.8514 0.4777; 0.5019 0.1851 0.4339; 0.5011 0.6851 0.4339; 0.5021 0.4812 0.4335; 0.5008 0.9811 0.4335; 0.0023 0.3151 0.3888; 0.0007 0.8151 0.3888; 0.0010 0.0174 0.3888; 0.0018 0.5174 0.3887; 0.5048 0.1489 0.3462; 0.4979 0.6489 0.3462; 0.5019 0.3530 0.3444; 0.5011 0.8530 0.3444; 0.0116 0.1795 0.3028; 0.9911 0.6795 0.3028; 0.0157 0.9840 0.2971; 0.9869 0.4841 0.2971; 0.5182 0.8321 0.2571; 0.4841 0.3321 0.2571; 0.4884 0.6004 0.2488; 0.5140 0.1004 0.2488"}}, "run_times": ["a crystal's r²SCAN+rVV10 relaxation in VASP, with steps from PET-MAD (10 atoms): 409 s on 8 vCPUs (AMD EPYC).", "a search of the faces with the learned potential PET-MAD, 9 runs (120 to 124 atoms): 308 to 1,105 s each on 16 vCPUs (AMD EPYC, Intel Xeon).", "a film's r²SCAN+rVV10 relaxation in VASP, with steps from PET-MAD, 9 runs (120 to 124 atoms): 899 to 2,338 s each on 32 vCPUs (AMD EPYC, Intel Xeon).", "relaxations with the learned potential PET-MAD, 5 runs (120 to 124 atoms): 38 to 69 s each on 8 vCPUs (AMD EPYC, Intel Xeon).", "a film's single points in VASP, in r²SCAN+rVV10, r²SCAN, PBEsol and the LDA, with Bader's charges by critic2, 2 runs (120 to 124 atoms): 1,322 to 1,621 s each on 32 vCPUs (AMD EPYC, Intel Xeon).", "a film's r²SCAN+rVV10 single point in VASP, as a triplet (124 atoms): 2,893 s on 32 vCPUs (Intel Xeon).", "a crystal's single points in VASP, in r²SCAN+rVV10, r²SCAN, PBEsol and the LDA, with Bader's charges by critic2, 2 runs (10 atoms): 185 to 321 s each on 8 vCPUs (AMD EPYC).", "a molecule's r²SCAN+rVV10 relaxation in VASP, with steps from PET-MAD, and its single points in the other functionals (2 atoms): 832 s on 16 vCPUs (AMD EPYC).", "a crystal's one-shot HSE06 single point in VASP, after one in r²SCAN+rVV10 (10 atoms): 212 s on 8 vCPUs (AMD EPYC).", "a crystal's one-shot HSE06 single point in VASP, after one in r²SCAN+rVV10 (10 atoms): 375 s on 16 vCPUs (AMD EPYC)."]}